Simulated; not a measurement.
{"formula": "Fe3Si", "space_group": "Fm-3m", "property": "relaxed structure and ground state", "method": {"name": "RPBE", "program": "dft", "in_general": "The crystal is relaxed with density functional theory in a plane-wave PAW code, using RPBE, a GGA functional, with spin. DFT starts from a learned potential's guess (PET-MAD or PET-OMat) where that lies near the starting structure, and from the starting structure too where the guess goes far. A few collinear magnetic orders are tried wherever a moment survives, and the relaxation keeps the starting symmetry unless such an order lowers it. All this is at 0 K, for perfectly ordered crystals, without zero-point energy, spin–orbit coupling, a Hubbard U or long-range dispersion forces."}, "values": {"volume_Å3_per_atom": 11.26, "density_g_per_cm3": 7.21, "formation_energy_eV_per_atom": -0.281, "band_gap_eV": 0.0, "magnetic_order": "ferromagnetic", "net_spin_moment_μB_per_formula_unit": 5.17, "largest_atomic_spin_moment_μB": 2.58}, "structure": {"cell": {"a": 5.647}, "sites": [["Fe", "4a", 0, 0, 0], ["Fe", "8c", 0.25, 0.25, 0.25], ["Si", "4b", 0.5, 0.5, 0.5]], "relaxed_in": "RPBE", "starting_structure": "a measured one from the Crystallography Open Database", "before_relaxation": {"space_group": "Fm-3m", "cell": {"a": 5.662}, "sites": [["Fe", "4a", 0, 0, 0], ["Fe", "8c", 0.25, 0.25, 0.25], ["Si", "4b", 0.5, 0.5, 0.5]]}}, "measured": ["Measured at an unlisted temperature: a = 5.662 Å (Buschow et al., Journal of Magnetism and Magnetic Materials, 1983; COD 9015475). The relaxed volume is 0.8% smaller."], "notes_on_the_results": {"notes": ["Relaxed Fe₃Si: space group Fm-3m, 4 atoms in the primitive cell, 11.26 Å³ per atom, 7.21 g/cm³", "Neighbours: Fe1 has 8 Fe at 2.45 Å and 6 Si at 2.82 Å. Fe2 has 10 Fe (4 at 2.45 and 6 at 2.82 Å) and 4 Si at 2.45 Å. Si has 14 Fe (8 at 2.45 and 6 at 2.82 Å). The shortest Si–Si distance is 3.99 Å.", "Formation energy: −0.281 eV per atom, from ferromagnetic bcc Fe (space group Im-3m) and Si (space group Fd-3m).", "Magnetism: ferromagnetic, with a net moment of 5.17 μB per formula unit (μ₀M = 1.338 T). The moments within atomic spheres, whose radii are about 0.4 of each atom's shortest bond and so grow with it, are Fe1 2.58, Fe2 1.40, Si −0.07 μB.", "This is the lowest state found from 14 collinear starts. On the structure relaxed from parallel spins, rougher runs with fewer k-points give the states these energies in meV per Fe, by the share of pairs that are opposed: parallel, 0; 1/4 of Fe1–Fe2 at 2.45 Å, half of Fe2–Fe2 at 2.82 Å and half of Fe1–Fe1 at 3.99 Å, +55; 1/4 of Fe1–Fe2 at 2.45 Å, 1/3 of Fe2–Fe2 at 2.82 Å and half of Fe1–Fe1 at 3.99 Å, +65. With each relaxed and with the full k-points, the best other state lies 51 meV per Fe higher. The list leaves out further states, from +116 up.", "Band gap (RPBE): none, so it is a metal. The density of states at the Fermi level, averaged over about 0.1 eV, is 0.64 per eV per atom. Its spin polarisation is 34%, in favour of the minority spin."]}, "run_times": {"this_calculation": ["RPBE single point, 18 runs: from 2 s (4 atoms, 6×6×6 k-mesh, spin-polarised) to 46 s (8 atoms, 512 k-points, spin-polarised, light settings) on 4 vCPUs, summing to 3.1 min.", "RPBE single point (16 atoms, 490 k-points, spin-polarised): 11 s on 16 vCPUs (AMD EPYC).", "RPBE relaxation, 2 runs (4 atoms, spin-polarised): 9 s (1,024 k-points, 5 steps) and 23 s (17×17×17 k-mesh, 4 steps) on 4 vCPUs (AMD EPYC).", "RPBE relaxation, 2 runs (spin-polarised): 22 s (8 atoms, 500 k-points, 8 steps) and 47 s (16 atoms, 210 k-points, 7 steps) on 16 vCPUs (AMD EPYC).", "RPBE single point with band energies (4 atoms, 17×17×17 k-mesh, bands at 177 k-points, spin-polarised): 8 s on 4 vCPUs (AMD EPYC).", "Together these used 36 vCPU-minutes."]}}